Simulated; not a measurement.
{"formula": "LiTiF5", "space_group": "C2/c", "property": "relaxed structure and formation energy", "method": {"name": "r²SCAN", "program": "dft", "known_error": "On oxides and halides in our tests, it missed measured formation enthalpies by 0.07 eV per atom and volumes by 1% on average. Its competing phases and elements may have used any of our builds. Put on one zero, their energies agreed within 0.13 meV per atom in nine of ten, but about one magnetic run in fifty ended in another state."}, "notes": ["A learned potential took the relaxation's first steps, and DFT finished it. No distortion of lower symmetry was looked for, except any that an order of spins or orbitals brings, so the crystal may be unstable against one.", "The hull is built from a list of measured and predicted phases of these elements, in the same method. Most of those were relaxed by a learned potential and then loosely by DFT, which in a few left the potential's cell as it was.", "In our tests the cohesive energies of 22 transition metals missed by 0.4 eV per atom on average, and a compound carries its elements' errors in proportion.", "A label such as F1 counts that element's sites, in the structure's order.", "The formation energy is relative to bcc Li, ω-Ti (lower in r²SCAN than its usual form) and F₂ molecules.", "Our list of phases has no other structure of this formula, so none was compared.", "The gap of a halide in r²SCAN is typically 25 to 35% too narrow, by our tests."], "structure": {"cell": {"a": 8.129, "b": 6.733, "c": 7.559, "beta": 118.66}, "sites": [["Li", "4e", 0, 0.4414, 0.25], ["Ti", "4a", 0, 0, 0], ["F", "4e", 0, 0.9296, 0.25], ["F", "8f", 0.0299, 0.2632, 0.4564], ["F", "8f", 0.2445, 0.4653, 0.861]], "relaxed_in": "r²SCAN", "before_relaxation": {"source": "a calculated one from the Alexandria database", "space_group": "C2/c", "cell": {"a": 8.339, "b": 6.701, "c": 7.678, "beta": 118.37}, "sites": [["Li", "4e", 0, 0.4496, 0.25], ["Ti", "4a", 0, 0, 0], ["F", "4e", 0, 0.9327, 0.25], ["F", "8f", 0.0245, 0.2689, 0.458], ["F", "8f", 0.2486, 0.4702, 0.8647]]}}, "values": {"formation_energy_eV_per_atom": -3.537, "energy_above_hull_meV_per_atom": 12, "cohesive_energy_eV_per_atom": 5.06, "band_gap_eV": 4.74, "gap_is_direct": false, "least_direct_gap_eV": 4.77, "density_g_per_cm3": 2.74, "volume_Å3_per_atom": 12.97, "magnetic_order": "none", "dimensions_of_bonding": 3, "is_polar": false, "nearest_neighbours_Å": {"Ti–F": 1.84, "Li–F": 1.86}, "neighbours": {"Li": "4 F (2 at 1.86 and 2 at 1.89 Å) [LiF₄, with angles of 99, 101, 106 and 140°]", "Ti": "6 F (4 at 1.84 and 2 at 1.95 Å) [TiF₆ octahedron]", "F1": "2 Ti at 1.95 Å (152° apart)", "F2": "1 Ti at 1.84 Å and 1 Li at 1.89 Å", "F3": "1 Ti at 1.84 Å and 1 Li at 1.86 Å"}, "shortest_distances_of_other_pairs_Å": {"Li–Ti": 3.52, "Ti–Ti": 3.78, "Li–Li": 3.86}, "lowest_mixture_of_other_formulas": [{"formula": "Li2TiF6", "space_group": "P4_2/mnm", "share_of_atoms": 0.643, "formation_energy_eV_per_atom": -3.507, "structure_is_from": "the Materials Project"}, {"formula": "TiF4", "space_group": "Pnma", "share_of_atoms": 0.357, "formation_energy_eV_per_atom": -3.623, "structure_is_from": "the Materials Project"}], "energy_above_that_mixture_meV_per_atom": 12}, "notes_on_the_results": {"notes": ["Through its 4 F, Li shares corners with 4 Ti. Through its 6 F, Ti shares corners with 4 Li and 2 Ti (Ti–F–Ti 152°).", "The relaxed crystal is itself among the listed phases, one from Alexandria.", "No moments survive from a start with parallel spins.", "The band gap is indirect, from Γ to the zone-boundary point k = (0.5, 0.5, 0). The least direct gap lies at Γ. Here k is in the reciprocal axes of the conventional cell."]}, "run_times": {"relaxation_and_ground_state": ["The learned potential PET-MAD, first guess at the structure, which DFT may not use (14 atoms): 22 s on 4 vCPUs (AMD EPYC).", "r²SCAN single point (14 atoms, 63 k-points, spin-polarised): 13 s on 4 vCPUs (AMD EPYC).", "r²SCAN single point (14 atoms, 243 k-points): 8 s on 16 vCPUs (AMD EPYC).", "r²SCAN relaxation (14 atoms, 63 k-points, 7 steps): 9 s on 16 vCPUs (AMD EPYC).", "r²SCAN single point with band energies (14 atoms, 63 k-points, bands at 90 k-points): 6 s on 16 vCPUs (AMD EPYC).", "r²SCAN single point with band energies (14 atoms, 63 k-points, bands at 12 k-points): 5 s on 4 vCPUs (AMD EPYC).", "Together these used 8.8 vCPU-minutes."]}}